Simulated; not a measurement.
{"formula": "Y2Ag5Al5", "space_group": "Pmmm", "property": "Bader charges", "method": {"name": "r²SCAN, with Bader's analysis of the density", "program": "our DFT code", "known_error": "In our tests on over 100 crystals, our DFT code's and VASP's mean charges of an element differed by 0.01 e in the median, and by about 0.3 e at most, in perchlorates, where our DFT code's match a calculation with all the electrons."}, "notes": ["Sites are numbered by element in the order of the structure's list, and are given only where an element's atoms differ by 0.05 e or more.", "A Bader charge is not an oxidation state: in a salt it's usually smaller, and in an alloy it also counts how the atoms share the space.", "Our own script averages the atoms' charges, and gives any maximum of the density on a bond between two like atoms of a non-metal or metalloid to those atoms.", "Electrons between the atoms, as in an electride, count as an atom's unless the density has a maximum there."], "structure": {"cell": {"a": 4.4, "b": 5.41, "c": 9.483}, "sites": [["Y", "1a", 0, 0, 0], ["Y", "1g", 0, 0.5, 0.5], ["Ag", "1d", 0.5, 0, 0.5], ["Ag", "2q", 0, 0, 0.3211], ["Ag", "2r", 0, 0.5, 0.1659], ["Al", "1f", 0.5, 0.5, 0], ["Al", "4v", 0.5, 0.2518, 0.2552]], "relaxed_in": "r²SCAN", "starting_structure": "a calculated one from the Open Quantum Materials Database"}, "values": {"mean_charges_e": {"Y": 1.71, "Ag": -1.29, "Al": 0.61}, "charges_of_unlike_sites_e": {"Ag1": -1.03, "Ag2": -1.22, "Ag3": -1.49, "Al1": 0.35, "Al2": 0.67}, "mean_basin_volumes_Å3": {"Y": 16.9, "Ag": 23.3, "Al": 15.1}}, "ground_state": {"method": "r²SCAN", "program": "our DFT code", "energy_above_hull_meV_per_atom": 0, "magnetic_order": "none"}, "run_times": {"this_property": ["Our DFT code, r²SCAN single point with Bader charges (12 atoms, 392 k-points): 38 s on 4 vCPUs (AMD EPYC)."]}}